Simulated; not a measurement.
{"formula": "CsSr2OsO5", "space_group": "Immm", "property": "electric field gradients and quadrupole couplings", "method": {"name": "r²SCAN", "program": "dft", "known_error": "These runs use the DFT code's usual PAW data, as the ground state did."}, "notes": ["The gradients are for atoms at rest. Vzz is the tensor's principal value of largest size. A coupling is the size of eQVzz/h, for the isotope's tabulated quadrupole moment Q (Stone, IAEA, INDC(NDS)-0833, 2021). A site's number counts its element's sites in the structure's order.", "Spin–orbit coupling is left out, which can move the gradients at and beside Os. In our tests it moved some heavy elements' by next to nothing, and Bi's in Bi₂Se₃ by over half.", "We haven't compared a gradient at Os with measurement, so the known error doesn't cover it.", "The gradients are those of the magnetic state, whose order, uneven filling of the orbitals or slight distortion can give a site a gradient or an asymmetry that the structure's symmetry forbids. Where it makes a site's atoms differ, the largest is given. An NQR line leaves out the hyperfine field of that order, which would split it.", "The gradient at Os depends on how its open d shell is filled, which spin–orbit coupling, left out here, can change. In our tests on four salts of Fe with nearly degenerate d orbitals, the splittings were mostly 1.6 to 3 times too large.", "The remaining notes are on the crystal's structure and ground state.", "With spin–orbit coupling a gap in r²SCAN is usually too narrow, so it needn't be nearer the real one than the gap without.", "The magnetic orders were compared without spin–orbit coupling, which is strong on Os, and can change which is lowest.", "r²SCAN can choose the wrong magnetic order, or give one to a crystal that really has none."], "caution": "The crystal's structure or ground state is in some doubt; see the notes after the results.", "values": {"sites": {"Cs": {"Vzz_1e21_V_per_m2": 20.6, "asymmetry": 0.47, "isotope": "133Cs", "quadrupole_coupling_size_MHz": 1.71, "highest_NQR_line_MHz": 0.357}, "Sr": {"Vzz_1e21_V_per_m2": 3.09, "asymmetry": 0.48, "isotope": "87Sr", "quadrupole_coupling_size_MHz": 22.8, "highest_NQR_line_MHz": 3.73}, "Os": {"Vzz_1e21_V_per_m2": 22.7, "asymmetry": 0.45, "Vzz_axis": "along a (towards a neighbouring O)", "isotope": "189Os", "quadrupole_coupling_size_MHz": 473, "highest_NQR_line_MHz": 244}, "O1": {"Vzz_1e21_V_per_m2": 10.9, "asymmetry": 0.01, "isotope": "17O", "quadrupole_coupling_size_MHz": 6.72, "highest_NQR_line_MHz": 2.02}, "O2": {"Vzz_1e21_V_per_m2": 6.47, "asymmetry": 0.13, "isotope": "17O", "quadrupole_coupling_size_MHz": 4.0, "highest_NQR_line_MHz": 1.2}}}, "structure": {"cell": {"a": 3.939, "b": 6.403, "c": 11.328}, "sites": [["Cs", "2a", 0, 0, 0], ["Sr", "4j", 0.5, 0, 0.276], ["Os", "2c", 0.5, 0.5, 0], ["O", "2d", 0.5, 0, 0.5], ["O", "8l", 0, 0.2068, 0.3691]], "relaxed_in": "r²SCAN", "starting_structure": "a calculated one from the Alexandria database"}, "ground_state": {"method": "r²SCAN", "program": "dft", "energy_above_hull_meV_per_atom": 0, "magnetic_order": "antiferromagnetic"}, "notes_on_the_results": {"notes": ["By Löwdin's projections in the DFT code, Os's d orbitals hold 5.75 electrons, and dxy + dx²−y² − (dxz + dyz)/2 − dz² is +0.09, with z along the axis of Vzz. These counts move charge from anions to cations, so they compare only between sites with like neighbours, and to about 0.03 electron. A positive imbalance makes Vzz more positive, but uneven p orbitals, which aren't counted, often outweigh it.", "The remaining notes are on the crystal's structure and ground state.", "Without a U, the gap in r²SCAN of a compound with moments on an open d shell can be several times too narrow."]}, "run_times": {"this_property": ["r²SCAN single point with electric field gradients (18 atoms, 150 k-points, spin-polarised): 42 s on 4 vCPUs (Intel Xeon).", "r²SCAN single point (18 atoms, 150 k-points, spin-polarised): 19 s on 16 vCPUs (Intel Xeon).", "Together these used 7.9 vCPU-minutes."]}}